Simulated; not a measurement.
{"property": "cleavage", "host": "Ir3Ta", "host_structure": "L1₂", "plane": "(1 1 1)", "series": ["The cleavage of L1₂ Ir3Ta", "The cleavage of L1₂ crystals on (1 1 1)"], "definition": "The work of separation is the energy to part the crystal at a cut, per unit area, and so is the sum of the two new faces' energies. The rigid one moves the two sides apart with no atom relaxed, and the traction is its slope with the opening. The cut is the one with the lowest relaxed work that was found in the plane's own cell, and the lowest work also counts any wider cell that was searched. Griffith's toughness is the stress intensity at which a sharp mode-I crack on this plane releases the lowest work, by anisotropic elasticity in plane strain. It is given as a range over the directions of the crack's front. It leaves out lattice trapping and plastic flow, so a ductile metal's real toughness is far higher. The z axis is the plane's normal, so a slab's upper face is (1 1 1).", "method": "r²SCAN in VASP 6.6.1 (a patched build), on 28 atoms that are 15.7 Å thick, in a cell of 5.51 × 5.51 Å at 60°, with about 12.5 Å of vacuum once they're apart. The learned potential PET-MAD ranked 5 cuts of the plane's own cell, and searched the lowest for other forms, in 40 relaxations from shakes and bursts of heat. It searched 1 doubled cell likewise, for reconstructions and stepped cuts, in 129 more. r²SCAN then relaxed the starts that are listed, and every value and structure here is DFT's. No atom was added or removed, and a reconstruction of a longer period would be missed. Proposed forms in which a layer peels off were left out, since in a metastable crystal they begin another phase. So were clean faces on which the search's heat or hard shakes had put an atom on another element's site, or sunk one metal below another, which takes diffusion. The slab's middle, with 4 of its atoms, was held as in the crystal. The rest was relaxed on 27 k-points, and the energy is on 75 k-points, with Methfessel–Paxton smearing of 0.2 eV and, where its faces differ, a dipole correction. A relaxation had that only if the slab has a gap and its two vacuum levels differ by over 1 eV. The closed cell has the same points in the plane, and its cut was opened by lengthening its third vector, with fewer points along that as it opens, which can move the curve's tail by up to 3% of the work. All values are from plane waves to 600 eV and the PAW datasets Ir_sv_GW and Ta_sv_GW. Stresses were corrected for the basis's Pulay stress. Moments, parallel on each face, were tried on any d elements among the atoms that lose bonds. A magnetic state is given if it's over 4 meV lower, so where moments are just setting in, a traction can be too high by a few per cent of the peak. PBEsol, RPBE and r²SCAN+rVV10 repeated the key energies, and the traction at r²SCAN's peak, as single points on its structures, strained to their own lattices, but for r²SCAN+rVV10, which is on r²SCAN's. The other functionals had the starting moments of r²SCAN's magnetic states, and tried no others. Bader's charges are from critic2. Neighbours are listed out to 3.36 Å, or to 1.22 times the nearest one's distance if that is more, and gaps are those on the k-mesh. There is no spin–orbit coupling, zero-point motion or temperature.", "known_errors": "The main method missed its check against published measurements, most of them taken from abstracts or at second hand: Griffith's toughness was off by 64% (1.3 MPa√m) at the median of 12 measured planes of metallic crystals, and too low in 9, as plastic flow adds to the real one, and the order was right in 60% of the pairs whose measurements differ by over 30%. The plane of lowest toughness was one that is seen to cleave most readily in 36 of 47 crystals. In a sample of planes, a finer k-mesh or a thicker slab moved the work by under 1%, but by 3% where a face reconstructs deeply. Single points in a second code, our DFT code, on the same structures gave most works within 2%, and all within about 4%. With dispersion a slab still attracts its images: twice the vacuum raised such functionals' works by up to 0.013 J/m², which is 3% of a layered crystal's. A harder search of the wider cells was then added wherever a wider form competes, except in metallic elements, but such a plane may have a still lower one. The traction is that of the cut of the lowest rigid work, and on the learned potential another cut's peak is over 10% lower in 4% of planes.", "rigid_work_of_separation_J_per_m2": {"r2SCAN": 6.12, "PBEsol": 6.32, "RPBE": 5.17, "r2SCAN+rVV10": 6.93}, "relaxed_work_of_separation_J_per_m2": {"r2SCAN": 5.86, "PBEsol": 6.09, "RPBE": 4.94, "r2SCAN+rVV10": 6.66}, "agreement_on_the_lowest_work": "The methods span 1.72 J/m², or 29% of their mean size.", "peak_traction_GPa": {"r2SCAN": 44.9, "PBEsol": 46.4, "RPBE": 39.5, "r2SCAN+rVV10": 47.2}, "agreement_on_the_traction": "The methods span 7.7 GPa, or 17% of their mean size.", "opening_at_the_peak_r2SCAN_ang": 0.51, "Griffith_toughness_r2SCAN_MPa_sqrt_m": [1.89, 1.9], "stiffness_along_the_normal_r2SCAN_GPa": 720, "cut": {"bonds_broken_in_the_cell": "6 Ir–Ir of 2.76 Å, 6 Ir–Ta of 2.76 Å", "outermost_atoms": "3 Ir + 1 Ta on both faces", "gap_between_its_atomic_planes_ang": 2.25, "bonds_broken_per_nm2": 45.6, "rigid_work_per_broken_bond_r2SCAN_eV": 0.84}, "perfect_crystal_r2SCAN": {"space_group": "Pm-3m (221)", "conventional_cell_to_which_the_indices_refer": {"a_ang": 3.897}, "atoms": [{"element": "Ir", "neighbours_ang": "8 Ir at 2.756, 4 Ta at 2.756", "bader_charge_e": -0.59}, {"element": "Ta", "neighbours_ang": "12 Ir at 2.756", "bader_charge_e": 1.78}]}, "rigid_opening_r2SCAN": {"columns": ["opening_ang", "energy_J_per_m2", "traction_GPa"], "rows": ["0 | 0.0 | 0.08", "0.15 | 0.221 | 26.7", "0.3 | 0.732 | 39.9", "0.45 | 1.373 | 44.6", "0.51 | 1.641 | 44.9", "0.6 | 2.042 | 44.2", "0.8 | 2.883 | 39.4", "1.05 | 3.767 | 31.3", "1.4 | 4.667 | 20.7", "1.9 | 5.424 | 10.5", "2.6 | 5.881 | 3.65", "3.6 | 6.071 | 0.8", "apart | 6.12 | –"]}, "starts_on_the_coarser_mesh_r2SCAN": [{"start": "the rigid cut", "work_J_per_m2": 5.86, "ended": "as the one given"}, {"start": "a shake of the best", "work_J_per_m2": 5.86}], "relaxed_slab_r2SCAN": {"work_function_eV": 5.35, "outermost_atoms_of_either_face": [{"element": "Ir", "depth_ang": 0.0, "moved_outwards_ang": -0.06, "moved_sideways_ang": 0.03, "neighbours_ang": "1 Ta at 2.627, 2 Ir at 2.702, 2 Ir at 2.723, 2 Ta at 2.756, 2 Ir at 2.809", "bader_charge_e": -0.6}, {"element": "Ta", "depth_ang": 0.03, "moved_outwards_ang": -0.09, "moved_sideways_ang": 0.0, "neighbours_ang": "3 Ir at 2.684, 6 Ir at 2.756", "bader_charge_e": 1.58}, {"element": "Ta", "depth_ang": 2.11, "moved_outwards_ang": 0.07, "moved_sideways_ang": 0.0, "neighbours_ang": "3 Ir at 2.627, 6 Ir at 2.757, 3 Ir at 2.814", "bader_charge_e": 1.81}, {"element": "Ir", "depth_ang": 2.19, "moved_outwards_ang": -0.01, "moved_sideways_ang": 0.01, "neighbours_ang": "1 Ta at 2.684, 2 Ir at 2.723, 4 Ir at 2.742, 2 Ta at 2.757, 1 Ta at 2.769, 2 Ir at 2.772", "bader_charge_e": -0.54}], "structure": {"cell_ang": [[5.511, 0.0, 0.0], [2.756, 4.773, 0.0], [0.0, 0.0, 26.0]], "atoms_ang": ["Ir 1.404 -0.811 6.314", "Ir 0.000 1.622 6.314", "Ir -1.404 -0.811 6.314", "Ta 2.756 1.591 6.341", "Ir 4.125 0.800 8.509", "Ir 2.756 3.172 8.509", "Ir 1.386 0.800 8.509", "Ta 5.511 3.182 8.427", "Ir 6.889 2.387 10.749", "Ir 5.511 4.773 10.749", "Ir 4.134 2.387 10.749", "Ta 8.267 4.773 10.768", "Ir 9.644 3.977 13.000", "Ir 8.267 6.364 13.000", "Ir 6.889 3.977 13.000", "Ta 11.022 6.364 13.000", "Ir 12.400 5.568 15.251", "Ir 11.022 7.955 15.251", "Ir 9.644 5.568 15.251", "Ta 13.778 7.955 15.231", "Ir 15.164 7.154 17.491", "Ir 13.778 9.555 17.491", "Ir 12.392 7.154 17.491", "Ta 16.533 9.546 17.572", "Ir 17.884 8.765 19.685", "Ir 16.533 11.106 19.685", "Ir 15.182 8.765 19.685", "Ta 19.289 11.136 19.659"]}}, "run_times": ["r²SCAN relaxation of the crystal, in VASP (4 atoms): 251 s on 16 vCPUs (AMD EPYC).", "a search of cuts and their faces on the learned potential PET-MAD (28 atoms): 204 s on 16 vCPUs (AMD EPYC).", "r²SCAN relaxation of a slab, in VASP (28 atoms): 964 s on 32 vCPUs (AMD EPYC).", "r²SCAN trial of moments, in VASP (28 atoms): 929 s on 32 vCPUs (AMD EPYC).", "r²SCAN relaxation of a slab, from a shake, in VASP (28 atoms): 1,881 s on 32 vCPUs (AMD EPYC).", "r²SCAN single point of the closed cell, in VASP (28 atoms): 844 s on 32 vCPUs (AMD EPYC).", "r²SCAN single point of a slab, in VASP, 2 runs (28 atoms): 872 to 1,920 s each on 32 vCPUs (AMD EPYC, Intel Xeon).", "r²SCAN single point of a partly opened cut, in VASP, 11 runs (28 atoms): 500 to 1,070 s each on 32 vCPUs (AMD EPYC, Intel Xeon).", "PBEsol relaxation of the crystal, in VASP (4 atoms): 76 s on 16 vCPUs (AMD EPYC).", "PBEsol single point of the closed cell, in VASP (28 atoms): 389 s on 32 vCPUs (AMD EPYC).", "PBEsol single point of a slab, in VASP, 2 runs (28 atoms): 448 to 545 s each on 32 vCPUs (AMD EPYC, Intel Xeon).", "PBEsol single point of a partly opened cut, in VASP (28 atoms): 533 s on 32 vCPUs (AMD EPYC).", "RPBE relaxation of the crystal, in VASP (4 atoms): 79 s on 16 vCPUs (AMD EPYC).", "RPBE single point of the closed cell, in VASP (28 atoms): 539 s on 32 vCPUs (Intel Xeon).", "RPBE single point of a slab, in VASP, 2 runs (28 atoms): 504 to 679 s each on 32 vCPUs (AMD EPYC).", "RPBE single point of a partly opened cut, in VASP (28 atoms): 560 s on 32 vCPUs (AMD EPYC).", "r²SCAN+rVV10 single point of the closed cell, in VASP (28 atoms): 832 s on 32 vCPUs (AMD EPYC).", "r²SCAN+rVV10 single point of a slab, in VASP, 2 runs (28 atoms): 607 to 681 s each on 32 vCPUs (AMD EPYC, Intel Xeon).", "r²SCAN+rVV10 single point of a partly opened cut, in VASP (28 atoms): 682 s on 32 vCPUs (AMD EPYC).", "a search of faces in a wider cell on the learned potential PET-MAD (56 atoms): 844 s on 16 vCPUs (AMD EPYC).", "r²SCAN phonons and stiffness of the unstrained crystal, in VASP (32 atoms): 2,656 s on 32 vCPUs (AMD EPYC)."]}